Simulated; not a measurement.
{"formula": "LaAu2Ge2", "space_group": "P4/nmm", "property": "Bader charges", "method": {"name": "r²SCAN, with Bader's analysis of the density", "program": "our DFT code", "known_error": "In our tests on over 100 crystals, our DFT code's and VASP's mean charges of an element differed by 0.01 e in the median, and by about 0.3 e at most, in perchlorates, where our DFT code's match a calculation with all the electrons."}, "notes": ["Sites are numbered by element in the order of the structure's list, and are given only where an element's atoms differ by 0.05 e or more.", "A Bader charge is not an oxidation state: in a salt it's usually smaller, and in an alloy it also counts how the atoms share the space.", "Our own script averages the atoms' charges, and gives any maximum of the density on a bond between two like atoms of a non-metal or metalloid to those atoms.", "Electrons between the atoms, as in an electride, count as an atom's unless the density has a maximum there.", "The values leave out spin–orbit coupling."], "structure": {"origin_choice": 2, "cell": {"a": 4.513, "c": 10.352}, "sites": [["La", "2c", 0.25, 0.25, 0.2497], ["Au", "2a", 0.75, 0.25, 0], ["Au", "2c", 0.25, 0.25, 0.6256], ["Ge", "2b", 0.75, 0.25, 0.5], ["Ge", "2c", 0.25, 0.25, 0.8679]], "relaxed_in": "r²SCAN", "starting_structure": "a calculated one from the Open Quantum Materials Database"}, "values": {"mean_charges_e": {"La": 1.65, "Au": -0.9, "Ge": 0.08}, "charges_of_unlike_sites_e": {"Au1": -0.76, "Au2": -1.04}, "mean_basin_volumes_Å3": {"La": 22.5, "Au": 23.7, "Ge": 17.8}}, "ground_state": {"method": "r²SCAN", "program": "our DFT code", "energy_above_hull_meV_per_atom": 0, "magnetic_order": "none"}, "run_times": {"this_property": ["Our DFT code, r²SCAN single point with Bader charges (10 atoms, 432 k-points): 32 s on 4 vCPUs (AMD EPYC)."]}}